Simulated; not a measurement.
{"formula": "TlSrTiBr6", "space_group": "Cc", "property": "Bader charges", "method": {"name": "r²SCAN+U+rVV10 (U = 1.4 eV on Ti), with Bader's analysis of the density", "program": "our DFT code", "known_error": "In our tests on over 100 crystals, our DFT code's and VASP's mean charges of an element differed by 0.01 e in the median, and by about 0.3 e at most, in perchlorates, where our DFT code's match a calculation with all the electrons."}, "notes": ["A Bader charge is not an oxidation state: in a salt it's usually smaller, and in an alloy it also counts how the atoms share the space.", "Our own script averages the atoms' charges, and gives any maximum of the density on a bond between two like atoms of a non-metal or metalloid to those atoms.", "The values leave out spin–orbit coupling.", "The remaining notes are on the crystal's structure and ground state.", "In our tests on five chlorides and bromides, the gap in r²SCAN with a U was up to 1.5 eV too narrow.", "r²SCAN+U+rVV10 can choose the wrong magnetic order, or give one to a crystal that really has none.", "A U can give moments to a compound with one d electron that really has none, as it does the metal SrVO₃, and VO₂, whose ions really pair.", "With a U, an order of the d orbitals can distort a crystal far more than it really does."], "caution": "The crystal's structure or ground state is in some doubt; see the notes after the results.", "values": {"mean_charges_e": {"Tl": 0.72, "Sr": 1.62, "Ti": 1.8, "Br": -0.69}, "mean_basin_volumes_Å3": {"Tl": 30.7, "Sr": 21.1, "Ti": 10.4, "Br": 35.3}}, "structure": {"cell": {"a": 7.341, "b": 12.583, "c": 11.874, "beta": 90.04}, "sites": [["Tl", "4a", 0, 0.0035, 0], ["Sr", "4a", 0.0023, 0.3253, 0.3241], ["Ti", "4a", 0.0002, 0.3388, 0.8833], ["Br", "4a", 0.0615, 0.4989, 0.5092], ["Br", "4a", 0.2127, 0.2261, 0.0105], ["Br", "4a", 0.2274, 0.2128, 0.5126], ["Br", "4a", 0.2931, 0.0326, 0.2665], ["Br", "4a", 0.2952, 0.3794, 0.7646], ["Br", "4a", 0.4156, 0.3277, 0.2664]], "relaxed_in": "r²SCAN+U+rVV10 (U = 1.4 eV on Ti)", "starting_structure": "a calculated one from the Alexandria database"}, "ground_state": {"method": "r²SCAN+U+rVV10", "program": "our DFT code", "energy_above_hull_meV_per_atom": 36, "magnetic_order": "ferromagnetic", "kind_of_order_is_decided_in_this_method": false}, "notes_on_the_results": {"notes": ["The remaining notes are on the crystal's structure and ground state.", "The crystal's relaxation moved far from the starting structure.", "The crystal's relaxation began in space group P-31c with 18 atoms in the primitive cell, and didn't keep that symmetry.", "The magnetic order is undecided, since the lowest states are too close to rank with confidence. The spins lie 7.2 Å or more apart and hardly couple, so they would be paramagnetic at all but the lowest temperatures.", "The gap depends on the order: in r²SCAN+U+rVV10 and on the same k-points, another state, with opposed spins and no net moment, has a gap that is 0.05 eV wider."]}, "run_times": {"this_property": ["Our DFT code, r²SCAN+U+rVV10 single point with Bader charges (18 atoms, 96 k-points, spin-polarised): 88 s on 16 vCPUs (Intel Xeon)."]}}